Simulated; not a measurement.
{"material": "amorphous Si₃₀Ge₂₉Se₂₂S₁₉", "nominal_atomic_percent": {"Ge": 29.0, "S": 19.0, "Se": 22.0, "Si": 30.0}, "how_its_cells_were_made": "A learned potential (a NEP) cooled 6 melts of about 100 atoms (starting temperature 1200 K) at 0.7 K/ps, under 0.3 GPa, and another, PET-MAD, annealed them. VASP, in r²SCAN+rVV10 without spin, then relaxed each glass's atoms and volume at 0 K. The melts were cooled under a load, which was chosen to bring six trial glasses near their measured densities. So fast a quench leaves more disorder than a real glass has, and the composition may really crystallise or unmix.", "cell": "Number 4 of 6. One cell's values scatter about the glass's.", "atoms_in_the_cell": {"Ge": 29, "S": 19, "Se": 22, "Si": 30}, "structure": {"method": "A learned potential's quench, last relaxed in r²SCAN+rVV10 by our DFT code.", "cubic_cell_side_angstrom": 13.442, "positions_angstrom": {"Ge": [[4.39, 0.16, 0.8], [7.23, 0.73, 10.89], [4.3, 10.7, 11.42], [0.15, 5.7, 8.14], [4.85, 8.25, 11.45], [7.65, 9.94, 9.49], [5.15, 9.86, 1.93], [8.08, 0.92, 1.07], [10.49, 4.06, 9.56], [1.5, 4.97, 2.35], [4.96, 11.02, 4.07], [0.94, 11.46, 3.08], [3.75, 7.04, 13.27], [0.21, 5.91, 10.69], [10.73, 1.01, 5.99], [6.51, 11.09, 6.03], [7.18, 2.78, 9.05], [12.16, 7.07, 4.51], [6.15, 1.51, 13.1], [2.5, 7.01, 3.28], [9.04, 1.17, 7.88], [12.7, 5.14, 5.82], [13.18, 1.02, 6.43], [13.25, 1.7, 4.02], [8.13, 12.51, 2.64], [1.39, 7.99, 0.11], [6.23, 11.81, 10.24], [0.98, 1.6, 12.43], [0.12, 2.42, 8.53]], "S": [[8.97, 6.39, 8.14], [11.56, 8.36, 13.36], [8.03, 6.63, 4.81], [6.09, 3.84, 13.18], [7.31, 10.82, 12.88], [8.2, 3.81, 3.11], [5.81, 7.83, 7.32], [3.43, 0.76, 9.41], [5.69, 6.04, 2.75], [7.51, 1.03, 6.04], [11.73, 11.04, 2.05], [5.57, 12.33, 7.89], [11.65, 2.28, 10.6], [3.04, 3.84, 11.53], [8.5, 7.42, 12.12], [0.71, 8.64, 11.42], [11.4, 5.75, 11.32], [3.59, 7.29, 9.78], [0.43, 5.3, 0.38]], "Se": [[2.1, 4.07, 7.92], [0.44, 8.34, 3.52], [8.41, 3.92, 10.79], [10.37, 12.5, 8.93], [0.22, 12.08, 6.3], [0.57, 12.07, 10.23], [10.22, 11.94, 5.45], [1.72, 10.85, 0.69], [5.57, 4.64, 8.44], [8.85, 8.85, 2.07], [10.53, 4.11, 5.9], [10.95, 6.1, 2.7], [3.38, 3.49, 1.73], [10.64, 3.51, 0.36], [0.8, 8.06, 7.76], [11.14, 8.99, 9.76], [2.8, 10.53, 4.89], [11.0, 8.64, 5.88], [12.61, 0.29, 13.33], [3.19, 6.24, 5.46], [5.02, 13.41, 3.38], [4.2, 2.57, 5.45]], "Si": [[3.43, 12.39, 8.24], [10.94, 1.63, 12.48], [10.37, 9.94, 0.73], [7.38, 10.5, 1.57], [7.07, 7.87, 10.55], [3.92, 11.26, 0.33], [9.72, 10.75, 10.18], [0.58, 3.88, 4.28], [1.36, 0.81, 10.07], [2.44, 12.49, 6.11], [8.0, 12.68, 5.07], [10.96, 1.29, 3.56], [9.01, 7.66, 6.4], [10.54, 7.73, 11.54], [4.13, 4.62, 13.18], [2.49, 4.09, 5.64], [2.39, 1.44, 0.97], [4.56, 7.51, 1.99], [9.41, 11.31, 12.48], [1.95, 8.61, 9.65], [9.11, 0.19, 12.47], [7.42, 9.22, 7.21], [10.48, 12.44, 3.11], [9.46, 5.18, 4.13], [3.13, 0.74, 4.56], [2.5, 10.89, 9.81], [6.85, 6.46, 8.67], [9.54, 2.49, 2.08], [1.5, 0.51, 2.92], [0.91, 3.99, 12.11]]}}, "density": {"method": "The volume that VASP's r²SCAN+rVV10 gave after the learned potential's quench.", "known_error": "It was about 4% under the measured density in 32 chalcogenide glasses and films.", "g_per_cm3": 3.62}, "thermal_conductivity": {"method": "Calculated by the harmonic theory of Allen and Feldman, in r²SCAN+rVV10 without spin, by our plane-wave PAW DFT code. That relaxed the cell's atoms again at its volume, to 0.003 eV/Å, and found its force constants by perturbation theory, at 300 eV and Γ. They were interpolated to 4×4×4 wavevectors, with the long-ranged forces of the Born charges. A mode's diffusivity sums its couplings to the others by the heat flux, and we gave that sum's delta function a Gaussian's standard deviation of 0.61 meV, which is four spacings of the lower half of the modes. The modes have Bose–Einstein statistics, and the structure is frozen at every temperature. Anharmonicity, the long free paths of sound waves, any electrons' heat and a film's interfaces are left out.", "known_error": "It usually reads low, and it failed its check on changes. For about 35 chalcogenide glasses and films at room temperature, it gave a median of about 0.75 of the measured value, and 0.6 to 1.15 for eight in ten. Most bulk selenides read about 0.7, as did Ge₂Sb₂Te₅, the best-measured film, while one laboratory's films and two Te-rich glasses mostly read high. It followed the changes among bulk Ge–Ga–Se glasses, but among like tellurides it did worse than assuming none. Other temperatures are unchecked, and many such glasses soften or crystallise below 600 K.", "at_300_k_w_per_m_k": 0.269, "along_x_y_and_z_at_300_k_w_per_m_k": [0.23, 0.284, 0.293], "by_temperature_w_per_m_k": {"100 K": 0.219, "150 K": 0.246, "200 K": 0.258, "250 K": 0.265, "300 K": 0.269, "400 K": 0.273, "500 K": 0.276, "600 K": 0.277}}, "dielectric_response": {"method": "Perturbation theory in r²SCAN+rVV10 by our DFT code, on one shifted k-point, with the ions' part from the harmonic modes at Γ. One soft mode can dominate that part in a cell.", "known_error": "These weren't checked against measurements, and defect levels in a quenched cell's gap can inflate them. In 99 chalcogenide cells the electronic constant was a median 6% above that of a method in VASP, and the static one 9%. In this cell, the program warned that the k-points may be too few for this response.", "electronic_dielectric_constant": 10.5, "static_dielectric_constant": 15.3, "mean_born_charges_e": {"Ge": 1.02, "S": -1.91, "Se": -1.7, "Si": 1.47}}, "run_times": ["r²SCAN+rVV10 relaxation, perturbation theory with a field and Allen–Feldman sums in our DFT code (100 atoms): 663 s on 16 vCPUs (AMD EPYC)."]}